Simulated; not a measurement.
{"formula": "NiCl2", "space_group": "R-3m", "property": "barrier to an ion's migration", "of": {"ion": "Cl", "charge": -1, "mechanism": "vacancy", "path": "the easiest that leads in all three directions"}, "method": {"name": "r²SCAN+U+rVV10 (U = 2.4 eV on Ni) in a supercell, on paths from nudged elastic bands in the learned potential PET-OMat", "program": "The DFT code, with UPET 0.3.1 and ASE 3.30 for the paths", "known_error": "For halide vacancies in seven simple salts in our tests, plain r²SCAN missed measured barriers by about 0.15 eV on average, and made the fluorides' too low; the highest of those barriers is about 1.0 eV; none of those tests was on a magnet."}, "notes": ["The barrier is the least energy, above the lowest form of one isolated vacancy, at which the hops that were found join into one network in three directions. The energy to make the vacancy, its binding to other defects, and zero-point motion are left out.", "The supercell has 96 atoms and repeats every 13.9 Å, with the crystal's lattice held. The vacancy is made by removing Cl⁻, against a uniform background charge, so no polaron goes with it.", "The potential's own figures and the size corrections come from structures that the learned potential PET-OMat relaxed and DFT didn't. The potential was trained on PBE, and has no notion of charge.", "Each energy has its own size correction, for the strain between the defect and its periodic copies, which the potential finds in a cell of 288 atoms. The nearest copies lie hardly farther off in the larger cell, so it shows only part of the strain.", "The search follows a limited number of forms and hops, and can miss a lower path.", "Fixed settings of the search for hops, unless a run says otherwise: BFGS relaxes the defect's forms to 0.015 eV/Å or for 150 steps, whichever comes first. Each hop is first relaxed halfway along, in up to 5 of the roomiest ways past the atoms in between. Only hops that may bear on a barrier, and a few more, get a band, by one of those ways. Another way gets one only if its middle lies below that band's top, so a lower way can be missed. A band starts with 5 to 9 images between its ends, and has springs of 1 eV/Å² and the improved tangent. FIRE moves it to 0.3 eV/Å or for 25 steps, and then, with its top image climbing and looser limits for the others, to 0.04 eV/Å or for 80 steps. A band that passes a resting place is split there. A top image that hasn't settled is then moved on its own, by BFGS. A hop is given up if its ends relax to other places, if over 0.12 eV/Å is left on its top image, or if an atom jumps over 2.2 Å between images. In a larger cell BFGS relaxes each form and saddle to 0.01 eV/Å or for 110 steps, with a saddle kept from moving along its unstable mode, or along its band if none is found. It counts as lost there if its fastest atom's distance to one of its 4 nearest neighbours changes by over 0.3 Å. Any band still running 120 minutes into the search is stopped, and so is any relaxation at 180 minutes.", "Fixed settings of the denser bands in PET-OMat: up to 12 hops that still have no saddle, and may decide the easiest path or the barrier that was asked for, get such bands from two starts, and keep the lower. Those have 7 to 35 images between their ends, whatever number the run has set, and springs of 5 eV/Å². FIRE moves them whole for up to 250 steps, and only then do their top images climb, by BFGS. They are given up 220 minutes into the search, and in this potential the search's other two limits on time are 180 minutes longer than usual.", "Fixed settings of DFT's correction of a hop: it takes up to 10 quasi-Newton steps, which start from the potential's force constants and move no atom over 0.2 Å. They end once the next is predicted to change the energy by under 0.02 eV, or 0.06 after the last that is allowed, and that change is added. A saddle whose first forces reach 0.15 eV/Å (rms) is also tested by a step off it, if any step is left.", "The remaining notes are on the crystal's structure and ground state.", "In our tests on five chlorides and bromides, the gap in r²SCAN with a U was up to 1.5 eV too narrow.", "r²SCAN+U+rVV10 can choose the wrong magnetic order, or give one to a crystal that really has none."], "caution": "Some of these results are doubtful; see the notes after them.", "values": {"barrier_in_all_three_directions_eV": 1.72, "hops_calculated_in_DFT": [{"between": "two Cl sites", "length_Å": 3.33, "direction": "along ⟨2 −2 1⟩", "saddle_above_the_lowest_form_eV": 1.48}, {"between": "two Cl sites", "length_Å": 3.68, "direction": "along ⟨2 −2 1⟩", "saddle_above_the_lowest_form_eV": 1.72}], "neighbours_of_the_moving_ion": {"at_the_limiting_saddle": "2 Ni at 2.71 Å and 4 Cl at 3.23 Å", "nearest_other_atom_there": "Cl at 3.90 Å", "nearest_Ni_there_had_they_not_moved": "3.04 Å", "nearest_Ni_when_it_is_on_its_lattice_site": "3 at 2.40 Å"}, "size_correction_in_the_barrier_eV": 0.0, "by_the_learned_potential_alone": {"barrier_in_all_three_directions_eV": 1.57, "energies_along_the_limiting_hop_without_size_correction_eV": [0.0, 0.08, 0.38, 1.08, 1.57, 1.27, 0.66, 0.11, 0.01], "limiting_hop_bows_by_Å": 0.1}}, "structure": {"cell": {"a": 3.467, "c": 17.229}, "sites": [["Ni", "3a", 0, 0, 0], ["Cl", "6c", 0, 0, 0.2562]], "relaxed_in": "r²SCAN+U+rVV10 (U = 2.4 eV on Ni)", "starting_structure": "a measured one from the Crystallography Open Database"}, "ground_state": {"method": "r²SCAN+U+rVV10", "program": "dft", "energy_above_hull_meV_per_atom": 0, "magnetic_order": "antiferromagnetic"}, "notes_on_the_results": {"notes": ["The supercell's net moment is 0.0 μB with the vacancy at rest, and 0.0 at the saddle. Each was started from one pattern of spins, and other states of the spins or orbitals, which weren't searched, could shift the barrier.", "On the potential's vacancy and saddle, r²SCAN+U+rVV10 found forces of 0.11 eV/Å (rms). Relaxing them in r²SCAN+U+rVV10 moved atoms by up to 0.08 Å. That took 2 steps for the vacancy and 1 step for the saddle.", "Of 5 candidate hops, the potential has a finished band for 4. With no correction for the cell's size, it has the limiting hop's top at 1.57 eV. The lowest hops that this calculation left to the potential are one of 3.47 Å along a, with its top at 1.03 eV; one of 4.81 Å, at 3.13 eV. Those with no finished band include one of 5.05 Å, whose roughly relaxed middle lies at 3.11 eV.", "The easiest path, which crosses the crystal in the ab plane, takes 1.17 eV, by a calculation that rests partly on structures which only the potential relaxed.", "To the potential this lattice is squeezed, with a mean pressure of 1.2 GPa, which can shift its own values. PET-OMat takes no spins as input, and learned mostly from parallel ones.", "In the supercell the potential has 1.03 eV for the saddle that limits its own easiest path, and on the same structures, with no atom moved, a second potential, MACE-MPA-0, has 1.10 eV."]}, "run_times": {"this_property": ["The learned potential PET-OMat, relaxations and nudged elastic bands for a vacancy's hops, then single points of the smaller cell in MACE-MPA-0 (95 atoms, at least 4 paths, minima and saddles relaxed again with 287 atoms): 13 min on 16 vCPUs (AMD EPYC).", "The learned potential PET-OMat, finite-difference Hessian to precondition DFT's steps, 3 runs (95 atoms): 53 to 77 s each on 4 vCPUs (AMD EPYC), summing to 3.2 min.", "r²SCAN+U+rVV10 single point, 7 runs (95 atoms, 1 k-point, spin-polarised, charged cell): 27 to 57 s each on 16 vCPUs, summing to 4.9 min.", "Together these used 5.1 vCPU-hours."]}}